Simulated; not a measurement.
{"formula": "Yb2Ti2O7", "space_group": "Fd-3m", "property": "relaxed structure and ground state", "method": {"name": "rev-vdW-DF2", "program": "VASP 6.6.1", "in_general": "The crystal is relaxed with density functional theory in VASP, a plane-wave PAW code, using rev-vdW-DF2, a nonlocal van der Waals functional, with spin. DFT starts from a learned potential's guess (PET-MAD or PET-OMat) where that lies near the starting structure, and from the starting structure too where the guess goes far. A few collinear magnetic orders are tried wherever a moment survives, and the relaxation keeps the starting symmetry unless such an order lowers it. All this is at 0 K, for perfectly ordered crystals, without zero-point energy, spin–orbit coupling or a Hubbard U. VASP gives the energies, forces and stresses, and our own optimiser moves the atoms and the cell, with the stress corrected for the finite cutoff.", "caveats": ["The ground state's runs didn't search the filling of the open d or f shell, so a state of lower energy, perhaps with a gap, may have been missed."]}, "notes": ["Yb's 4f electrons are in the valence. Functionals often place such levels poorly, and we haven't tested rev-vdW-DF2 on them."], "structure": {"origin_choice": 2, "cell": {"a": 10.059}, "sites": [["Yb", "16c", 0, 0, 0], ["Ti", "16d", 0.5, 0.5, 0.5], ["O", "8a", 0.125, 0.125, 0.125], ["O", "48f", 0.4196, 0.125, 0.125]], "relaxed_in": "rev-vdW-DF2", "starting_structure": "a measured one from the Crystallography Open Database", "before_relaxation": {"space_group": "Fd-3m", "origin_choice": 2, "cell": {"a": 10.034}, "sites": [["Yb", "16c", 0, 0, 0], ["Ti", "16d", 0.5, 0.5, 0.5], ["O", "8a", 0.125, 0.125, 0.125], ["O", "48f", 0.419, 0.125, 0.125]]}}, "values": {"volume_Å3_per_atom": 11.57, "density_g_per_cm3": 7.23, "formation_energy_eV_per_atom": -3.238, "band_gap_eV": 0.0, "magnetic_order": "ferromagnetic", "net_spin_moment_μB_per_formula_unit": 2.0, "largest_atomic_spin_moment_μB": 0.76}, "measured": ["Measured at 293 K: a = 10.034 Å (Uno et al., Journal of the Ceramic Society of Japan 126, 341, 2018; COD 1549366). The relaxed volume is 0.8% larger. In the measured cell, the relaxed fractional coordinates put every atom within 0.01 Å of its measured place."], "notes_on_the_results": {"notes": ["Relaxed Yb₂Ti₂O₇: space group Fd-3m, 22 atoms in the primitive cell, 11.57 Å³ per atom, 7.23 g/cm³", "Neighbours: Yb has 8 O (2 at 2.18 and 6 at 2.46 Å, the nearest two 180° apart). Ti has 6 O at 1.95 Å [TiO₆ octahedron, angles 83 to 97°]. O1 has 4 Yb at 2.18 Å. O2 has 2 Ti at 1.95 Å (131° apart) and 2 Yb at 2.46 Å. The shortest Yb–Yb distance is 3.56 Å, Yb–Ti 3.56 Å and Ti–Ti 3.56 Å.", "Formation energy: −3.238 eV per atom, from fcc Yb (space group Fm-3m), ω-Ti (space group P6/mmm; rev-vdW-DF2 puts this form 11 meV per atom lower than hcp Ti) and O₂ molecules.", "Magnetism: ferromagnetic, with a net moment of 2.00 μB per formula unit (μ₀M = 0.183 T). The moments within atomic spheres, whose radii are about 0.4 of each atom's shortest bond and so grow with it, are Yb 0.76, O1 0.12, O2 0.06 μB.", "This is the lowest state found from 15 collinear starts. On the structure relaxed from parallel spins, rougher runs with fewer k-points give the states these energies in meV per Yb, by the share of Yb–Yb pairs that are opposed: parallel, 0; 1/3 at 3.56 Å and 2/3 at 6.16 Å, +7.7; half at 3.56 Å and half at 6.16 Å, +10.3; 2/3 at 3.56 Å and 1/3 at 6.16 Å, +12.4. With the full k-points, and relaxed only where that promised a gain, the best other state lies 7.8 meV per Yb higher. The list leaves out further states, from +12.5 up.", "Band gap (rev-vdW-DF2): none, so it is a metal. The density of states at the Fermi level, averaged over about 0.1 eV, is 0.90 per eV per atom. Its spin polarisation is 100%, in favour of the minority spin. It is a half-metal: the majority spin has a gap of 2.73 eV, with the Fermi level 0.24 eV above the gap's lower edge."]}, "run_times": {"this_calculation": ["VASP, rev-vdW-DF2 single point, 18 runs: from 2.9 min (22 atoms, 4×4×4 k-mesh, spin-polarised, light settings) to 3.5 h (44 atoms, 32 k-points, spin-polarised, light settings) on 32 vCPUs, summing to 9.3 h.", "The learned potential PET-OMat, finite-difference Hessian to precondition DFT's relaxation (22 atoms): 8 s on 4 vCPUs (Intel Xeon).", "VASP, rev-vdW-DF2 relaxation (22 atoms, 4×4×4 k-mesh, spin-polarised, 5 steps): 19 min on 32 vCPUs (AMD EPYC).", "VASP, rev-vdW-DF2 single point with band energies (22 atoms, 6×6×6 k-mesh, bands at 38 k-points, spin-polarised): 20 min on 32 vCPUs (Intel Xeon).", "Together these used 318 vCPU-hours."]}}